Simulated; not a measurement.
{"formula": "NH3BH3", "space_group": "Cmc2_1", "property": "spin–orbit splittings at the band edges", "method": {"name": "r²SCAN with spin–orbit coupling", "program": "dft", "known_error": "In our tests on 11 semiconductors with no atom heavier than tellurium, r²SCAN's split-off energies were typically 5% under the measured ones (in Carrier and Wei, arXiv:cond-mat/0403409), while its gaps are usually too narrow, and its spin splittings have had only one test against measurement (Sakano et al., arXiv:1205.3005)."}, "notes": ["The bands, and so the gap, were made self-consistent with spin–orbit coupling, with no atom moved.", "Coordinates of k are in the reciprocal axes of the conventional cell.", "The remaining notes are on the crystal's structure and ground state.", "In a crystal of molecules, the gap in r²SCAN+rVV10 was typically 35 to 45% narrower than by G₀W₀ in our tests."], "values": {"r²SCAN_gap_without_the_coupling_eV": 6.53, "r²SCAN_gap_with_the_coupling_eV": 6.53, "valence_top_at": "Γ", "conduction_bottom_at": "near k = (0, 0.39, 0)", "valence_spin_splitting_meV": 0, "valence_spin_splitting_coefficient_α_eV_Å": "under 0.05", "conduction_spin_splitting_meV": 0}, "structure": {"cell": {"a": 5.98, "b": 6.585, "c": 6.027}, "sites": [["N", "4a", 0, 0.2166, 0], ["H", "4a", 0, 0.2391, 0.3801], ["H", "4a", 0, 0.3065, 0.8618], ["H", "8b", 0.1378, 0.1259, 0.9887], ["H", "8b", 0.1671, 0.4569, 0.2154], ["B", "4a", 0, 0.3506, 0.2189]], "relaxed_in": "r²SCAN+rVV10", "starting_structure": "a calculated one from the Materials Project"}, "ground_state": {"method": "r²SCAN+rVV10", "program": "dft", "energy_above_hull_meV_per_atom": 47, "magnetic_order": "none"}, "notes_on_the_results": {"notes": ["Without the coupling, neither edge is a threefold level that lies clear of the other bands, so no split-off energy is given.", "Spins at the valence edge: the band's two branches lie within 1 meV of each other. Near Γ they have no splitting that is linear in k, or one with a coefficient under 0.05 eV Å.", "Spins at the conduction edge: the band's two branches lie within 1 meV of each other. The edge is a valley away from the k-points at which time reversal makes them meet, so it has no linear coefficient.", "The remaining notes are on the crystal's structure and ground state.", "The crystal's relaxation began in space group P2_1 with 16 atoms in the primitive cell, and ended within 0.03 Å of the higher symmetry of space group Cmc2_1."]}, "run_times": {"this_property": ["r²SCAN single point, 2 runs (16 atoms): 4 s (72 k-points) and 8 s (294 k-points) on 4 vCPUs (AMD EPYC 9R45).", "r²SCAN single point with band energies, 3 runs (16 atoms, 72 k-points): from 4 s (bands at 34 k-points) to 36 s (bands at 175 k-points) on 4 vCPUs, summing to 45 s.", "r²SCAN+SOC single point with band energies (16 atoms, 72 k-points, with a search for the band edges over many further k-points): 16 s on 16 vCPUs (Intel Xeon).", "Together these used 8.1 vCPU-minutes."]}}